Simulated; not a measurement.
{"formula": "Cs2HfTe3", "space_group": "Cmcm", "property": "relaxed structure and formation energy", "method": {"name": "r²SCAN+rVV10", "program": "dft"}, "notes": ["A learned potential took the relaxation's first steps, and DFT finished it. No distortion of lower symmetry was looked for, except any that an order of spins or orbitals brings, so the crystal may be unstable against one.", "The values with spin–orbit coupling rest on a further run, with no atom moved. All the others leave it out.", "The hull is built from a list of measured and predicted phases of these elements, in the same method. Most of those were relaxed by a learned potential and then loosely by DFT, which in a few left the potential's cell as it was.", "In our tests the cohesive energies of 22 transition metals missed by 0.4 eV per atom on average, and a compound carries its elements' errors in proportion.", "A label such as Te1 counts that element's sites, in the structure's order.", "The formation energy is relative to bcc Cs, hcp Hf and trigonal Te.", "Our list of phases has no other structure of this formula, so none was compared.", "The gap in r²SCAN+rVV10 is typically 20 to 30% too narrow, by our tests."], "structure": {"cell": {"a": 13.547, "b": 10.18, "c": 7.619}, "sites": [["Cs", "8g", 0.1505, 0.1697, 0.25], ["Hf", "4c", 0, 0.5806, 0.25], ["Te", "4c", 0, 0.8441, 0.25], ["Te", "8e", 0.3563, 0, 0]], "relaxed_in": "r²SCAN+rVV10", "before_relaxation": {"source": "a calculated one, made by putting other elements into a structure from the Materials Project or the Crystallography Open Database and relaxing it with the learned potential PET-OMat", "space_group": "Cmcm", "cell": {"a": 14.368, "b": 10.196, "c": 7.659}, "sites": [["Cs", "8g", 0.1543, 0.1627, 0.25], ["Hf", "4c", 0, 0.5818, 0.25], ["Te", "4c", 0, 0.8461, 0.25], ["Te", "8e", 0.3633, 0, 0]]}}, "values": {"formation_energy_eV_per_atom": -1.228, "energy_above_hull_meV_per_atom": 0, "cohesive_energy_eV_per_atom": 3.85, "band_gap_eV": 1.2, "gap_is_direct": true, "least_direct_gap_eV": 1.2, "density_g_per_cm3": 5.23, "volume_Å3_per_atom": 43.79, "magnetic_order": "none", "formation_energy_with_spin_orbit_eV_per_atom": -1.224, "band_gap_with_spin_orbit_eV": 1.14, "least_direct_gap_with_spin_orbit_eV": 1.14, "dimensions_of_bonding": 3, "is_polar": false, "nearest_neighbours_Å": {"Hf–Te": 2.68, "Cs–Te": 3.79}, "neighbours": {"Cs": "7 Te at 3.79 to 4.32 Å and 1 Cs at 4.08 Å [1 more Te at 5.06 Å]", "Hf": "5 Te (1 at 2.68 and 4 at 2.84 Å) [HfTe₅ square pyramid]", "Te1": "1 Hf at 2.68 Å and 6 Cs (2 at 3.89 and 4 at 4.32 Å)", "Te2": "2 Hf at 2.84 Å (94° apart) and 4 Cs (2 at 3.79 and 2 at 3.87 Å)"}, "lowest_mixture_of_other_formulas": [{"formula": "Cs4HfTe4", "space_group": "P2_1/c", "share_of_atoms": 0.75, "formation_energy_eV_per_atom": -1.287, "structure_is_by_analogy": true}, {"formula": "HfTe2", "space_group": "P-3m1", "share_of_atoms": 0.25, "formation_energy_eV_per_atom": -0.981, "structure_is_from": "the Materials Project"}], "energy_above_that_mixture_meV_per_atom": -17}, "notes_on_the_results": {"notes": ["Through its 5 Te, Hf shares edges with 2 Hf. That count leaves out Cs.", "The relaxed crystal is itself among the listed phases, one from Alexandria.", "No moments survive from a start with parallel spins.", "The band gap is direct, at the zone-boundary point k = (1, 0, 0). Here k is in the reciprocal axes of the conventional cell."], "on_the_method": {"known_error": "On compounds with a large volume per atom in our tests, it missed measured formation enthalpies by 0.06 eV per atom and volumes by 1.7% on average. Its competing phases and elements may have used any of our builds. Put on one zero, their energies agreed within 0.13 meV per atom in nine of ten, but about one magnetic run in fifty ended in another state."}}, "run_times": {"relaxation_and_ground_state": ["The learned potential PET-MAD, first guess at the structure, which DFT may not use (12 atoms): 12 s on 4 vCPUs (Intel Xeon).", "r²SCAN+rVV10 single point, 2 runs (12 atoms): 7 s (16 k-points) and 38 s (3×3×3 k-mesh, spin-polarised) on 4 vCPUs (Intel Xeon).", "r²SCAN+rVV10 relaxation (12 atoms, 3×3×3 k-mesh, 7 steps): 41 s on 4 vCPUs (Intel Xeon 6975P-C).", "r²SCAN+rVV10 relaxation (12 atoms, 105 k-points, 5 steps): 19 s on 16 vCPUs (AMD EPYC).", "r²SCAN+rVV10 single point with band energies, 2 runs (12 atoms, 3×3×3 k-mesh): 9 s (bands at 4 k-points) and 18 s (bands at 37 k-points) on 4 vCPUs.", "r²SCAN+rVV10+SOC single point with band energies (12 atoms, 16 k-points, bands at 9 k-points): 52 s on 4 vCPUs (Intel Xeon 6975P-C).", "Together these used 17 vCPU-minutes."]}}